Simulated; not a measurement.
{"formula": "GeSbP", "space_group": "Pm", "property": "band gap", "method": {"name": "HSE06, without phonons or spin–orbit coupling, but for the values that name the coupling", "program": "dft", "known_error": "In our tests on 27 semiconductors to which it gave under 1 eV, HSE06 missed the measured gap by 0.2 eV on average."}, "notes": ["HSE06's band edges were sought on its k-mesh, at points where the ground state's bands lie at or near their edges, and where its own levels pointed to a narrower gap. So a place that symmetry doesn't fix is usually taken from those bands, and is only rough.", "The change that spin–orbit coupling makes to the gap is from HSE06 made self-consistent with it.", "In our tests on 16 gaps under 4 eV, HSE06 with the coupling was 0.2 eV narrower than measured on average, and it can be 1 eV narrower in an ionic crystal.", "Coordinates of k are in the reciprocal axes of the conventional cell."], "values": {"band_gap_eV": 0.54, "gap_type": "indirect", "valence_top_at": "near k = (0.19, 0.03, 0.1)", "conduction_bottom_at": "Γ", "least_direct_gap_eV": 0.65, "least_direct_gap_at": "near k = (0.13, 0, 0.02)", "band_gap_with_spin_orbit_eV": 0.47, "least_direct_gap_with_spin_orbit_eV": 0.58}, "structure": {"cell": {"a": 5.907, "b": 3.759, "c": 7.012, "beta": 101.31}, "sites": [["Ge", "1a", 0, 0, 0], ["Ge", "1b", 0.4553, 0.5, 0.8095], ["Sb", "1a", 0.1297, 0, 0.3887], ["Sb", "1b", 0.4925, 0.5, 0.4339], ["P", "1a", 0.5991, 0, 0.0004], ["P", "1b", 0.0549, 0.5, 0.8091]], "relaxed_in": "r²SCAN+rVV10", "starting_structure": "a calculated one from the Alexandria database"}, "ground_state": {"method": "r²SCAN+rVV10", "program": "dft", "energy_above_hull_meV_per_atom": 82, "band_gap_eV": 0.28, "band_gap_with_spin_orbit_eV": 0.22, "magnetic_order": "none"}, "notes_on_the_results": {"notes": ["At their nearest, the two edges' k-points lie 0.24 Å⁻¹ apart.", "The coupling changes the ground state's gap by at most a third, and on average narrows its direct gaps by under a third of the least one, so the bands are taken not to be inverted by it."]}, "run_times": {"this_property": ["HSE06 single point with band energies, 6 runs (6 atoms): from 20 s (80 k-points, bands at 9 k-points) to 26 s (120 k-points, bands at 10 k-points) on 16 vCPUs (AMD EPYC), summing to 2.3 min.", "HSE06+SOC single point with band energies, 3 runs (6 atoms, 80 k-points): from 2.2 min (bands at 9 k-points) to 2.2 min (bands at 10 k-points) on 16 vCPUs (AMD EPYC), summing to 6.6 min.", "Together these used 2.4 vCPU-hours."]}}